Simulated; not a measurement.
{"formula": "Ru2MoAl", "space_group": "P4/mmm", "property": "orbital make-up of the electronic states", "method": {"name": "r²SCAN, with Löwdin's projections of the states", "program": "our DFT code", "known_error": "In our tests on 61 crystals, our DFT code and VASP agreed within 0.05 eV on a centre and 1 point on a share nine times in ten, but another choice of orbitals often changes a share by 10 to 60% of itself, and typically moves a centre by 0.1 eV, or by 0.3 for an early metal's d and 0.7 for a metal's p."}, "notes": ["Our DFT code projects the states on free atoms' orbitals, made orthogonal by Löwdin's method, and our own script averages over energy, so counts and shares are approximate.", "A shell's centre is the mean energy of the middle 80% of its filled states, over all its element's atoms, and its marks are the means around their 10% and 90% points. Its count includes its share of the bonds, so a formally empty shell has one too.", "Energies are from the Fermi level, and states are counted down to −12 eV, or −17 for Mo 4d and Al 3p. A shell may have gaps between its marks, so its centre is a mean and needn't be a level. Weight in a distant band can pull a mark far out, and the centre too.", "Densities of states are of both spins, and are converged to about 5%, except beside narrow peaks and in dips. Those at the Fermi level are averaged over about 0.1 eV, so beside a steep edge they take in its tail.", "The rest of the states lies in shells that aren't named, such as most elements' outer s, or in no orbital, as between the atoms. Most metals' empty p shells aren't projected on, so their neighbours' counts and shares take in part of that weight."], "structure": {"cell": {"a": 2.978, "c": 6.272}, "sites": [["Ru", "2g", 0, 0, 0.2606], ["Mo", "1c", 0.5, 0.5, 0], ["Al", "1d", 0.5, 0.5, 0.5]], "relaxed_in": "r²SCAN", "starting_structure": "a calculated one from the Open Quantum Materials Database"}, "values": {"filled_shells": {"Ru 4d": {"electrons_per_atom": 7.4, "centre_eV": -3.02, "lower_mark_eV": -5.3, "upper_mark_eV": -1.1}, "Mo 4d": {"electrons_per_atom": 5.0, "centre_eV": -3.21, "lower_mark_eV": -5.3, "upper_mark_eV": -0.5}, "Al 3p": {"electrons_per_atom": 2.1, "centre_eV": -4.1, "lower_mark_eV": -7.2, "upper_mark_eV": -1.2}}, "states_at_the_fermi_level_per_eV_per_atom": 0.55, "mean_states_per_eV_per_atom_in_ranges_from_the_fermi_level": {"−1.5 to 0 eV": 0.7, "−0.3 to 0 eV": 0.57, "0 to 0.3 eV": 0.54, "0 to 1.5 eV": 0.76}, "shares_at_the_fermi_level_percent": {"Mo 4d": 47, "Ru 4d": 44, "Al 3p": 3, "the rest": 5}, "states_at_the_fermi_level_per_eV_per_atom_of_its_element": {"Ru 4d": 0.48, "Mo 4d": 1.03, "Al 3p": 0.067}}, "ground_state": {"method": "r²SCAN", "program": "our DFT code", "energy_above_hull_meV_per_atom": 35, "magnetic_order": "none"}, "notes_on_the_results": {"notes": ["Within 1.5 eV of the Fermi level the density of states, per eV and atom and averaged over about 0.1 eV, is highest (1.45) at +1.35 eV. Within 1.5 eV of the Fermi level it is lowest (0.35) at −0.75 eV."]}, "run_times": {"this_property": ["Our DFT code, r²SCAN single point with density of states (4 atoms, 864 k-points, 5,324-point k-mesh for the density of states): 21 s on 4 vCPUs (AMD EPYC)."]}}